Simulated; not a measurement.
{"material": "amorphous Si₄₁Ca₂₅B₁₉Al₁₅ oxynitride with 10% N", "nominal_atomic_percent": {"Al": 5.99, "B": 7.59, "Ca": 9.98, "N": 6.01, "O": 54.07, "Si": 16.37}, "how_its_cells_were_made": "The learned potential PET-MAD-S 1.6 cooled 6 melts of about 100 atoms (starting temperature 4000 to 4400 K) at 110 to 120 K/ps, with its pressure corrected to DFT's, to 45% of their starting temperature, and then to 300 K in a few ps. VASP, in r²SCAN+rVV10 without spin, then relaxed each glass's atoms and volume at 0 K. Springs kept the hot anions from pairing. So fast a quench leaves more disorder than a real glass has, and the composition may really crystallise or unmix.", "caution": "Some of these results are doubtful; see the notes after them.", "cell": "Number 2 of 6. One cell's values scatter about the glass's.", "atoms_in_the_cell": {"Al": 6, "B": 8, "Ca": 10, "N": 6, "O": 56, "Si": 17}, "structure": {"method": "A learned potential's quench, last relaxed in r²SCAN+rVV10 by our DFT code.", "cubic_cell_side_angstrom": 11.018, "positions_angstrom": {"Al": [[5.16, 3.7, 5.15], [9.45, 2.08, 1.47], [1.37, 4.29, 9.09], [3.63, 1.33, 8.78], [8.26, 4.62, 5.56], [2.6, 0.0, 1.54]], "B": [[3.3, 3.03, 0.07], [5.89, 9.89, 1.07], [6.36, 1.09, 8.55], [0.87, 8.92, 7.98], [7.1, 1.63, 1.67], [8.01, 1.35, 10.38], [6.75, 8.1, 0.09], [10.0, 10.42, 4.91]], "Ca": [[10.75, 10.19, 10.9], [7.7, 10.11, 3.49], [10.9, 6.78, 0.79], [5.83, 9.08, 8.61], [3.6, 6.02, 7.05], [9.86, 7.32, 5.81], [8.74, 10.99, 7.14], [2.01, 4.06, 3.25], [2.97, 0.6, 4.72], [10.68, 2.64, 6.07]], "N": [[4.6, 2.98, 0.63], [5.36, 1.85, 9.1], [9.4, 1.4, 10.7], [0.41, 3.08, 10.18], [6.2, 9.39, 10.89], [7.01, 1.91, 0.24]], "O": [[1.84, 2.61, 5.09], [7.79, 6.35, 5.37], [2.28, 3.29, 0.99], [4.51, 6.01, 0.07], [7.0, 5.26, 0.85], [6.88, 3.66, 5.51], [8.81, 6.57, 8.42], [9.2, 9.4, 5.36], [7.63, 0.92, 9.1], [9.02, 3.87, 9.3], [7.37, 0.43, 5.19], [6.59, 7.11, 10.11], [7.36, 7.8, 1.3], [4.89, 10.37, 5.43], [1.65, 9.0, 6.85], [0.68, 8.46, 4.36], [8.12, 9.1, 8.31], [1.42, 3.65, 7.44], [0.06, 5.49, 8.92], [6.06, 4.31, 9.75], [0.24, 5.1, 2.47], [3.82, 3.88, 6.37], [9.55, 4.3, 4.38], [8.96, 3.68, 1.87], [6.43, 6.12, 3.15], [6.16, 1.99, 2.56], [2.98, 2.68, 9.81], [6.17, 0.31, 7.41], [10.05, 1.77, 8.04], [2.91, 1.47, 7.19], [3.25, 8.57, 4.81], [5.72, 10.27, 2.25], [8.99, 6.17, 2.47], [5.13, 5.67, 5.3], [9.72, 8.25, 10.36], [5.98, 8.17, 4.64], [4.73, 8.09, 6.95], [4.31, 3.59, 3.44], [0.12, 2.18, 1.9], [2.96, 9.71, 0.45], [10.47, 0.4, 5.65], [10.2, 10.39, 3.5], [3.58, 1.22, 2.43], [2.78, 5.42, 9.19], [4.97, 1.82, 5.3], [1.32, 9.36, 9.23], [0.14, 8.86, 1.66], [10.6, 8.43, 7.85], [1.7, 6.56, 5.85], [8.23, 0.97, 2.13], [9.47, 4.67, 6.86], [1.81, 10.44, 3.02], [1.52, 0.78, 0.36], [3.69, 10.58, 9.08], [1.96, 6.69, 0.38], [3.53, 7.94, 9.57]], "Si": [[1.84, 8.08, 5.47], [9.59, 5.12, 8.42], [2.55, 2.92, 6.54], [10.0, 2.5, 9.47], [6.31, 6.55, 4.7], [6.01, 5.64, 10.65], [0.49, 9.5, 3.06], [5.78, 2.81, 10.43], [9.23, 8.09, 8.86], [3.12, 6.51, 10.37], [4.72, 8.76, 5.51], [2.9, 9.43, 9.89], [4.64, 2.47, 2.3], [9.75, 4.7, 2.82], [7.46, 6.31, 1.96], [0.99, 2.33, 0.53], [5.91, 0.63, 5.77]]}}, "density": {"method": "The volume that VASP's r²SCAN+rVV10 gave after the learned potential's quench.", "known_error": "It was 4% from the measured density (root mean square) in 45 oxide glasses and dense films.", "g_per_cm3": 2.62}, "thermal_conductivity": {"method": "Calculated by the harmonic theory of Allen and Feldman, in r²SCAN+rVV10 without spin, by our plane-wave PAW DFT code. That relaxed the cell's atoms again at its volume, to 0.003 eV/Å, and found its force constants by perturbation theory, at 500 eV and Γ. They were interpolated to 4×4×4 wavevectors, with the long-ranged forces of the Born charges. A mode's diffusivity sums its couplings to the others by the heat flux, and we gave that sum's delta function a Gaussian's standard deviation of 1.4 meV, which is four spacings of the lower half of the modes. The modes have Bose–Einstein statistics, and the structure is frozen at every temperature. Anharmonicity, the long free paths of sound waves, any electrons' heat and a film's interfaces are left out.", "known_error": "It usually reads low, and it failed its check on films. For about 55 bulk oxide glasses at room temperature, it gave a median 0.8 of the measured value, and 0.65 to 1.1 for eight in ten. About a quarter of those were measured as diffusivities, which we multiplied by our own heat capacities. For 19 oxide and nitride films the median was 0.8 too, but that range was 0.5 to 1.6, and it predicted the changes between one laboratory's films no better than assuming none. In–Zn and In–Ga–Zn oxides read 0.45 to 0.75, and no oxide of Hf or Zr could be checked. Other temperatures are nearly unchecked, and the cold values can be much lower still, as Si₃N₄'s was at 100 K.", "cautions": ["Some of these results are doubtful; see the notes after them."], "at_300_k_w_per_m_k": 0.793, "along_x_y_and_z_at_300_k_w_per_m_k": [0.797, 0.783, 0.799], "by_temperature_w_per_m_k": {"100 K": 0.404, "150 K": 0.558, "200 K": 0.664, "250 K": 0.738, "300 K": 0.793, "400 K": 0.866, "500 K": 0.91, "600 K": 0.939}, "notes_on_the_results": {"cautions": ["In this cell, some interpolated modes away from Γ are imaginary, and are left out."]}}, "dielectric_response": {"method": "Perturbation theory in r²SCAN+rVV10 by our DFT code, on a shifted 2×2×2 mesh, with the ions' part from the harmonic modes at Γ. One soft mode can dominate that part in a cell.", "known_error": "These weren't themselves checked against measurements. In 356 oxide cells both constants were a median 2% above those of a method in VASP, whose static constant erred by about 25% against measured oxides. That one was 1.6 to 1.8 times too high for five of nine films with much La or Zr, and only 0.4 to 0.6 of the four highest measured constants, those of Nb₂O₅, SrTa₂O₆, LaLuO₃ and a bismuth borate.", "electronic_dielectric_constant": 2.62, "static_dielectric_constant": 8.59, "mean_born_charges_e": {"Al": 2.71, "B": 1.97, "Ca": 2.39, "N": -1.97, "O": -1.73, "Si": 3.09}}, "notes_on_the_results": {"caution": ["In this cell, as last relaxed in r²SCAN+rVV10 by our DFT code, boron has only two neighbours within 2 Å at 1 of 8 sites. The learned potential's fast quench often leaves such atoms, which a real glass needn't have. In r²SCAN+rVV10, cells with them typically have a harmonic mode at 1,800 to 2,100 cm⁻¹, which cells without them lack."]}, "run_times": ["r²SCAN+rVV10 relaxation, perturbation theory with a field and Allen–Feldman sums in our DFT code (103 atoms): 431 s on 16 vCPUs (AMD EPYC)."]}